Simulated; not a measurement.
{"formula": "Mn3Sn", "space_group": "P6_3/mmc", "property": "the elastic constants, and the bulk, shear and Young's moduli", "method": {"name": "small strains, starting from the crystal as relaxed in LDA", "program": "our DFT code", "run_in": "LDA", "as_run": ["Our DFT code strained the relaxed crystal, in LDA."], "in_general": "The cell is strained slightly along each independent direction, its atoms are relaxed, and the elastic constants are read from the stresses, in the ground state's own method and magnetic order. The moduli are Hill's means for a dense polycrystal at 0 K. They say how a perfect crystal gives at first, and nothing of when it yields or breaks. Our DFT code, VASP or ABINIT gives the forces and stresses, and our own scripts fit the constants to them. Outside our DFT code they also relax the atoms, and they correct VASP's stress for its cutoff.", "caveats": ["Real crystals have a little extra Mn on the Sn sites. This is the ideal Mn₃Sn."]}, "notes": ["Our DFT code strained the relaxed crystal, in LDA."], "caution": "Some of these results are doubtful; see the notes after them.", "values": {"bulk_modulus_in_GPa": 190, "shear_modulus_in_GPa": 61, "Young's_modulus_in_GPa": 165}, "structure": {"cell": {"a": 5.311, "c": 4.184}, "sites": [["Mn", "6h", 0.8479, 0.6958, 0.25], ["Sn", "2c", "1/3", "2/3", 0.25]], "relaxed_in": "LDA", "starting_structure": "a measured one from the Crystallography Open Database"}, "notes_on_the_results": {"notes": ["Elastic constants in GPa (atoms relaxed under strains of about 2%, x along a and y in the plane of a and b): C₁₁ = 306, C₁₂ = 136, C₁₃ = 116, C₃₃ = 365, C₄₄ = 30.9.", "A polycrystal, by Hill's mean: bulk modulus 190 GPa, shear modulus 60.9 GPa, Young's modulus 165 GPa, Poisson's ratio 0.36. The crystal is so anisotropic that the mean is only a rough guide, since Reuss's and Voigt's bounds put the shear modulus between 51.7 and 70.1 GPa."]}, "run_times": {"this_calculation": ["Our DFT code, LDA relaxation in a fixed cell for the elastic constants, 5 runs (8 atoms, 2,704 k-points, spin-polarised): from 40 s (3 steps) to 6.0 min (5 steps) on 16 vCPUs, summing to 15 min."]}}